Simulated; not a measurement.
{"material": "amorphous C₃₀Si₂₇N₂₅B₁₈ at 2.286 g/cm³", "family": "covalent amorphous films", "design": {"base": "Si", "second": "C", "second_percent": 30, "third": "B", "third_percent": 18, "fourth": "N", "fourth_percent": 25, "packing": 78}, "nominal_atomic_percent": {"B": 18.0, "C": 30.0, "N": 25.0, "Si": 27.0}, "method": "One cell of this glass, which learned potentials quenched from the melt and DFT then relaxed. One cell's values scatter about the glass's. Springs hindered gas molecules from forming while it was hot, and where there is Si they also hinder any O from bonding to C or H. The density is an input. So fast a quench leaves far more dangling bonds than a real film has, and the composition may really crystallise or unmix. VASP then calculated the cells in r²SCAN+rVV10 at one k-point, without spin. A cell counts as relaxed if no force is over 0.15 eV/Å. A learned potential proposes how the ions follow a strain or a field, and directions in which it slides are pinned. That can leave one cell's modulus a fifth too high. The moduli are Voigt's averages, an upper bound. Neighbours are counted within 0.4 Å of the sum of their covalent radii but not across four-membered rings, and their means are over the atoms other than hydrogen. The mean bond length averages each kind of bond's median, and leaves out bonds to hydrogen. The formation energy is from the elements' crystals and molecules, whose runs had their own cutoff and k-meshes, with no correction. The electrons' responses are plain r²SCAN's. The spectrum is of independent electrons on a finer mesh, with the empty bands raised by HSE06's shift. The index is at 633 nm, from ε∞ in a finite field, with that spectrum's dispersion. A defect's absorption can pull a cell's index below √ε∞.", "check_against_measurements": {"summary": "Against measurements on deposited films, at their measured densities, this method's mean error, and its root-mean-square error in a change, were: Young's modulus 15% high and 31% (9 cases, and 4 with no value); index 31% high and 76% (10 cases, and 7 with no value); dielectric constant κ 4% low and 23% (13 cases, and 1 with no value). Over amorphous materials of all sorts, they were 1% high and 2% for 50 bond lengths, and 1% high and 13% for 53 coordination numbers. The index did no better than predicting no change. No formation energy or thermal conductivity was compared.", "properties": {"Young's modulus": {"bar": "missed, with an error in a change of 31%, against a bar of 22% and 143% for predicting no change", "least_change_taken_as_resolved": "37%"}, "dielectric constant κ": {"bar": "missed, with an error in a change of 23%, against a bar of 15% and 40% for predicting no change", "least_change_taken_as_resolved": "27%"}, "mean bond length": {"bar": "missed, with an error in a change of 2.7% among films, against a bar of 2% and 22% for predicting no change", "least_change_taken_as_resolved": "4%"}, "mean coordination number": {"bar": "missed, with an error in a change of 13% (15% among films), against a bar of 10% and 69% for predicting no change", "least_change_taken_as_resolved": "17%"}}, "failed": {"refractive index": "an error in a change of 76%, against a bar of 3.5% and 18% for predicting no change"}}, "atoms_in_the_cell": {"B": 18, "C": 29, "N": 24, "Si": 26}, "density_g_per_cm3": 2.286, "youngs_modulus_gpa": 183.941, "mean_coordination": 3.423, "mean_bond_length_angstrom": 1.722, "formation_energy_ev_per_atom": -0.166, "pressure_gpa": -5.332, "bulk_modulus_gpa": 117.717, "shear_modulus_gpa": 74.195, "failures": [], "structure_from_the_learned_potential": {"cubic_cell_side_angstrom": 10.534, "positions_angstrom": {"B": [[1.579, 2.985, 1.11], [1.125, 1.333, 8.87], [4.629, 10.362, 2.303], [10.341, 9.166, 3.931], [10.296, 7.131, 7.652], [5.266, 1.251, 5.706], [4.502, 9.627, 5.422], [8.603, 8.811, 10.249], [8.482, 5.107, 8.063], [4.915, 4.844, 8.175], [5.102, 7.042, 10.064], [9.2, 4.008, 6.375], [2.797, 9.091, 1.439], [7.038, 2.665, 4.395], [9.44, 2.203, 7.992], [2.636, 10.16, 9.503], [5.087, 10.104, 9.307], [9.869, 8.99, 7.899]], "C": [[3.737, 1.357, 6.246], [8.227, 1.344, 0.46], [9.913, 5.719, 8.082], [0.888, 9.443, 7.774], [1.424, 5.654, 3.506], [8.375, 6.239, 2.746], [0.84, 6.449, 0.581], [6.114, 10.242, 2.128], [5.548, 8.575, 9.665], [8.12, 8.266, 0.954], [5.602, 7.129, 1.217], [2.158, 2.035, 3.716], [7.885, 5.243, 9.446], [3.243, 10.232, 2.393], [8.528, 9.177, 4.199], [5.82, 2.548, 1.266], [5.076, 5.479, 6.654], [8.673, 9.464, 8.94], [3.149, 7.62, 5.789], [2.097, 2.823, 2.596], [1.838, 4.367, 6.186], [5.133, 3.254, 8.275], [4.627, 5.705, 9.487], [3.875, 4.315, 4.513], [2.34, 3.5, 10.292], [6.208, 2.452, 5.708], [3.21, 10.499, 5.68], [0.78, 8.05, 8.398], [2.134, 2.593, 8.873]], "N": [[7.319, 6.664, 5.271], [9.559, 8.034, 6.756], [3.874, 0.325, 9.25], [7.398, 1.552, 3.511], [7.899, 4.267, 7.087], [9.503, 4.763, 5.154], [6.949, 4.119, 4.16], [0.947, 9.764, 4.594], [6.295, 0.164, 8.783], [5.123, 3.248, 0.666], [2.731, 7.759, 2.103], [6.795, 8.387, 6.882], [1.522, 10.505, 8.597], [2.388, 9.107, 0.018], [0.125, 3.348, 0.855], [10.527, 8.222, 2.865], [5.664, 10.471, 5.118], [10.096, 3.025, 7.014], [7.605, 5.394, 0.039], [10.235, 1.635, 9.1], [4.4, 8.129, 5.609], [3.618, 5.129, 1.647], [0.376, 4.894, 8.761], [8.052, 1.91, 8.083]], "Si": [[1.056, 3.716, 7.698], [6.293, 8.811, 0.903], [8.17, 8.098, 5.769], [7.355, 6.481, 1.367], [7.02, 10.389, 3.948], [2.901, 2.88, 5.275], [7.067, 1.321, 1.819], [7.847, 0.692, 9.273], [5.54, 4.178, 5.246], [3.988, 6.739, 1.739], [1.37, 7.756, 10.044], [1.826, 9.293, 6.065], [3.823, 1.916, 8.204], [0.638, 4.974, 4.891], [1.128, 6.975, 2.319], [3.941, 4.421, 0.059], [0.832, 4.787, 10.397], [9.697, 2.194, 0.105], [2.802, 4.527, 3.034], [5.883, 7.075, 6.158], [6.773, 2.919, 7.408], [2.318, 0.179, 3.938], [6.851, 9.059, 8.418], [8.046, 5.422, 4.275], [3.315, 5.597, 5.87], [8.835, 7.951, 2.697]]}}, "structure_relaxed_by_dft": {"cubic_cell_side_angstrom": 10.534, "positions_angstrom": {"B": [[1.617, 2.956, 1.088], [1.114, 1.372, 8.884], [4.64, 10.379, 2.301], [10.31, 9.181, 3.937], [10.262, 7.14, 7.636], [5.247, 1.267, 5.696], [4.473, 9.647, 5.399], [8.634, 8.787, 10.212], [8.547, 5.003, 8.152], [4.915, 4.846, 8.16], [5.07, 7.048, 10.049], [9.205, 4.137, 6.467], [2.775, 9.1, 1.43], [7.064, 2.644, 4.404], [9.436, 2.212, 7.972], [2.615, 10.17, 9.503], [5.072, 10.105, 9.307], [9.857, 9.034, 7.862]], "C": [[3.735, 1.373, 6.242], [8.216, 1.363, 0.441], [9.913, 5.699, 8.059], [0.85, 9.488, 7.787], [1.443, 5.67, 3.528], [8.397, 6.228, 2.722], [0.816, 6.456, 0.596], [6.13, 10.24, 2.117], [5.528, 8.556, 9.661], [8.121, 8.241, 0.917], [5.607, 7.123, 1.231], [2.17, 2.039, 3.718], [8.102, 4.851, 9.656], [3.252, 10.236, 2.389], [8.532, 9.175, 4.18], [5.808, 2.573, 1.343], [5.073, 5.458, 6.645], [8.673, 9.467, 8.916], [3.153, 7.608, 5.755], [2.115, 2.781, 2.568], [1.853, 4.354, 6.177], [5.142, 3.263, 8.314], [4.634, 5.709, 9.464], [3.904, 4.318, 4.487], [2.359, 3.505, 10.272], [6.216, 2.438, 5.703], [3.194, 10.502, 5.688], [0.733, 8.063, 8.401], [2.142, 2.605, 8.889]], "N": [[7.314, 6.661, 5.229], [9.55, 8.043, 6.724], [3.864, 0.328, 9.265], [7.426, 1.534, 3.521], [7.851, 4.324, 7.122], [9.507, 4.826, 5.179], [6.985, 4.098, 4.154], [0.912, 9.794, 4.608], [6.284, 0.16, 8.78], [5.122, 3.247, 0.694], [2.722, 7.781, 2.118], [6.779, 8.364, 6.878], [1.494, 0.001, 8.616], [2.372, 9.114, 0.015], [0.178, 3.34, 0.861], [10.527, 8.249, 2.861], [5.627, 10.482, 5.076], [10.086, 3.059, 7.019], [7.597, 5.247, 0.112], [10.224, 1.682, 9.11], [4.376, 8.114, 5.561], [3.585, 5.142, 1.622], [0.387, 4.927, 8.769], [8.052, 1.901, 8.047]], "Si": [[1.052, 3.724, 7.704], [6.303, 8.798, 0.881], [8.16, 8.098, 5.741], [7.356, 6.465, 1.347], [7.029, 10.377, 3.934], [2.899, 2.891, 5.281], [7.088, 1.32, 1.822], [7.845, 0.703, 9.257], [5.572, 4.167, 5.232], [3.98, 6.752, 1.726], [1.33, 7.753, 10.035], [1.779, 9.352, 6.085], [3.838, 1.932, 8.223], [0.631, 4.98, 4.892], [1.123, 6.982, 2.322], [3.953, 4.421, 0.036], [0.85, 4.798, 10.406], [9.684, 2.234, 0.114], [2.8, 4.523, 3.016], [5.903, 7.031, 6.152], [6.762, 2.929, 7.415], [2.304, 0.177, 3.947], [6.841, 9.054, 8.421], [8.072, 5.412, 4.256], [3.32, 5.559, 5.829], [8.832, 7.955, 2.675]]}}, "run_times": ["melt and quenches on learned NEPs in LAMMPS, and an anneal on PET-MAD-S 1.6, 6 runs (97 to 103 atoms): 4,719 to 5,438 s each on 4 vCPUs (AMD EPYC).", "r²SCAN+rVV10 relaxation in VASP, 6 runs (97 to 103 atoms): 478 to 3,373 s each on 16 vCPUs (AMD EPYC, Intel Xeon).", "r²SCAN response to a field in VASP, 2 runs (97 to 99 atoms): 1,962 to 2,216 s each on 16 vCPUs (AMD EPYC).", "r²SCAN response to a field in VASP (again, by damped steps, as the Born charges had missed their sum rule), 2 runs (97 to 99 atoms): 3,519 to 4,771 s each on 16 vCPUs (AMD EPYC).", "r²SCAN+rVV10 force constants in VASP, 2 runs (97 to 99 atoms): 340 to 974 s each on 16 vCPUs (AMD EPYC, Intel Xeon).", "r²SCAN+rVV10 elastic constants in VASP, 6 runs (97 to 103 atoms): 687 to 2,930 s each on 16 vCPUs (AMD EPYC, Intel Xeon).", "HSE06 levels in VASP, 4 runs (97 to 103 atoms): 79 to 845 s each on 16 vCPUs (AMD EPYC).", "r²SCAN optical spectrum in VASP, 4 runs (97 to 103 atoms): 217 to 500 s each on 16 vCPUs (Intel Xeon).", "r²SCAN response to a field in VASP, with no result, 2 runs: 48 to 57 s each on 16 vCPUs (Intel Xeon)."]}